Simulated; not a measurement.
{"formula": "Pd2CuAl3", "space_group": "P-3m1", "property": "optical response and colour of a metal", "method": {"name": "r²SCAN", "program": "dft", "known_error": "In our tests on 21 metals, its reflectance near 633 nm missed the measured one by 4 percentage points in the median, but by 19 to 28 in copper, TiN and AuAl₂, and in an earlier test by 38 in VN."}, "notes": ["The spectrum is that of independent particles, without local fields or spin–orbit coupling. The free electrons' damping isn't calculated, but taken as 0.1 eV. The transitions between bands are smeared by 0.1 eV, and their lifetimes, which would smooth peaks and dips, are left out.", "A reflectance is a flat surface's at normal incidence, and the colour is that of its mirror reflection in daylight. They and ε are means over polarisations. The film is free-standing and has that mean ε, and the sunlight is AM1.5G. The sphere is far smaller than the wavelength, and a value for a range is a mean over photon energy. The dip is the lowest clear local minimum from 390 to 750 nm, and its place is only rough.", "The lowest plasmon is taken as the first energy at which ε₁ rises through zero with an ε₂ under 2, or under 5 if that zero is sharp. The strongest peak of energy loss can lie far higher. Over 8 eV ε₁ often grazes zero, so the plasmon can be many eV wide, and another zero could have counted. Its energy hasn't been tested against measurement."], "structure": {"cell": {"a": 4.271, "c": 5.24}, "sites": [["Pd", "2d", "1/3", "2/3", 0.3327], ["Cu", "1a", 0, 0, 0], ["Al", "1b", 0, 0, 0.5], ["Al", "2d", "1/3", "2/3", 0.8385]], "relaxed_in": "r²SCAN", "starting_structure": "a calculated one from the Alexandria database"}, "values": {"unscreened_plasma_energy_of_free_electrons_eV": 6.92, "least_unscreened_plasma_energy_over_polarisations_eV": 5.9, "polarisation_of_plasmon_and_onset": "across c", "lowest_plasmon_eV": 17.8, "interband_onset_eV": null, "reflectance_percent": {"450 nm": 46, "550 nm": 45, "633 nm": 43, "650 nm": 46}, "permittivity_at_633_nm": {"ε1": -1.3, "ε2": 8.8}, "dip_in_reflectance": {"wavelength_nm": 620, "reflectance_percent": 43}, "interband_ε2": {"0.5 eV": 49, "0.75 eV": 35, "1 eV": 25, "1.25 eV": 8.6, "1.5 eV": 5.2, "2 eV": 9.0, "3 eV": 13, "5 eV": 5.5}, "plasmonic_quality_−ε1/ε2_at_633_nm": 0.15, "colour_CIELAB": {"L*": 73, "a*": -1, "b*": -1, "C*": 1}, "sunlight_absorbed_by_an_opaque_piece_percent": 33, "daylight_through_a_10_nm_film_percent": 36, "width_of_hyperbolic_range_eV": 0.0, "absorption_of_a_small_sphere_in_water_um2_per_um3": {"400 to 700 nm": 21, "700 to 1350 nm": 5.4}, "mean_interband_ε2_from_800_to_2500_nm": 23}, "ground_state": {"method": "r²SCAN", "program": "dft", "energy_above_hull_meV_per_atom": 15, "magnetic_order": "none"}, "notes_on_the_results": {"notes": ["The free electrons' plasma energy is 6.92 eV (7.4 across c and 5.9 along c). The plasmon is given for light polarised across c, where the crystal conducts best. That polarisation's ε₁ first rises through zero at 5.06 eV, but with an ε₂ of 5.5 that is too damped to count as a plasmon. The lowest zero that is sharp, or has little loss, is the plasmon at 17.80 eV.", "Up to 8 eV, the mean ε₂ of the transitions between bands has a local peak of 13 at 3.1 eV. For light polarised across c, the ε₂ of the transitions between bands is already over 1 at 0.3 eV, the lowest energy that is looked at, so no onset is given. A clear window, in which it stays under 1 just above the plasmon, is looked for only where the plasmon lies under 5 eV.", "At 633 nm, depending on the polarisation, it reflects 45% across c and 39% along c, a contrast of 6 points.", "Between 0.5 and 5 eV, a small sphere of it in water absorbs with its most prominent peak at 1.84 eV, where its cross-section for each volume is 27 μm² per μm³ and ε is −4.0 + 6.1i for the polarisation that absorbs most. By 5 eV that cross-section has risen further, to 72. The sphere's plasmon needs ε₁ near −3.5 and a small ε₂.", "From 1.98 eV to 3.05 eV, ε₁ is negative for one polarisation and positive for another, and that is the widest of several such stretches. But to count as hyperbolic it has to be larger in size than ε₂ in both, and no such range is 0.05 eV wide. Within that stretch it comes nearest at 2.03 eV, where ε is −0.88 + 10i across c and 0.82 + 9.6i along c."]}, "run_times": {"this_property": ["r²SCAN single point with independent-particle optics (6 atoms, 900 k-points, 70 bands, k·p interpolation between the k-points): 52 s on 4 vCPUs (AMD EPYC)."]}}